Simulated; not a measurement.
{"formula": "Y6MgSi2S14", "space_group": "P3", "property": "refractive index and optical absorption", "method": {"name": "r²SCAN by independent particles, moved to HSE06's gap, without excitons, local fields, phonons or spin–orbit coupling", "program": "dft", "known_error": "In our tests on 54 crystals with direct gaps over 1.2 eV, it missed the refractive index measured below the gap by 3% on average, while Abbe numbers were about a quarter too high, and absorption near the edge was often only half the measured."}, "notes": ["The onsets share the error of HSE06's gap. In our tests on 150 semiconductors to which it gave 1 to 4 eV, HSE06 missed the measured gap by 0.3 eV on average, and was up to about 1 eV too narrow in ionic ones.", "The remaining notes are on the crystal's structure and ground state.", "The gap in r²SCAN is typically 20 to 30% too narrow, by our tests."], "structure": {"cell": {"a": 9.882, "c": 5.663}, "sites": [["Y", "3d", 0.1291, 0.3574, 0], ["Y", "3d", 0.3589, 0.2297, 0.5063], ["Mg", "1a", 0, 0, 0.282], ["Si", "1b", "1/3", "2/3", 0.4109], ["Si", "1c", "2/3", "1/3", 0.9195], ["S", "1b", "1/3", "2/3", 0.7812], ["S", "1c", "2/3", "1/3", 0.2891], ["S", "3d", 0.0905, 0.2504, 0.5258], ["S", "3d", 0.107, 0.5846, 0.2632], ["S", "3d", 0.2502, 0.1575, 0.0425], ["S", "3d", 0.5222, 0.1073, 0.77]], "relaxed_in": "r²SCAN", "starting_structure": "a calculated one from the Materials Project"}, "values": {"refractive_index_at_long_wavelengths": 2.5, "electronic_permittivity": 6.23, "refractive_index_at_589_nm": 2.63, "birefringence_at_long_wavelengths": 0.003, "birefringence_at_589_nm": 0.001, "abbe_number": 15, "onset_of_direct_absorption_at_1_per_μm_eV": 3.48, "onset_above_band_gap_eV": 0.39, "onset_of_direct_absorption_at_10_per_μm_eV": 3.81, "direct_absorption_at_589_nm_per_μm": 0, "efficiency_of_an_ideal_solar_cell_0.5_μm_thick_by_direct_absorption_percent": 1.6}, "ground_state": {"method": "r²SCAN", "program": "dft", "energy_above_hull_meV_per_atom": 0, "magnetic_order": "none"}, "notes_on_the_results": {"notes": ["Every transition is moved up by 0.55 eV, which makes the least direct gap 3.18 eV, as in HSE06. The band gap in HSE06 is 3.09 eV, and without phonons nothing is absorbed between the two.", "The transition across r²SCAN's least direct gap, at K, is forbidden or nearly so: its Kane energy 2|p|²/m is under 0.01 eV. The first transition at that point whose mean Kane energy is 1 eV or more lies 0.71 eV higher.", "Direct absorption that is under 1 per μm, but can still matter in a thick piece, begins at the least direct gap of 3.18 eV.", "Some polarisation reaches 1 per μm at 3.41 eV, and at 3.63 eV all of them do, a spread of 0.22 eV. By axis, it is first reached at 3.41 eV across c and 3.63 eV along c.", "Up to 10 eV, the mean ε₂, smoothed, has a peak of 11 at 6.0 eV.", "Sunlight (AM1.5G) offers 1.4 mA/cm² above the band gap of 3.09 eV, of which a film 500 nm thick on a mirror, with no reflection at its front, absorbs 0.6 by direct transitions. With only the radiative loss of a perfect absorber with that gap, a film's efficiency would be 1.6%."]}, "run_times": {"this_property": ["HSE06 single point with band energies (23 atoms, 24 k-points, bands at 3 k-points): 95 s on 16 vCPUs (Intel Xeon Platinum 8124M).", "r²SCAN single point with independent-particle optics, 2 runs (23 atoms, 36 k-points): 37 s (1 k-point for the optics, 73 empty bands) and 12 min (121 empty bands) on 4 vCPUs (AMD EPYC).", "Together these used 77 vCPU-minutes."]}}